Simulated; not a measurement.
{"formula": "Cu3Sb", "space_group": "Pmmn", "property": "plasma frequency and Fermi velocity", "method": {"name": "r²SCAN", "program": "The DFT code and BoltzTraP2 26.3.1", "known_error": "In our tests on 28 metals, its plasma frequencies missed the measured ones by 13% in the median and were mostly too high, most of all in the magnets Fe and FeSn, at 1.7 and 2.6 times the measured."}, "notes": ["BoltzTraP2 interpolated the bands from 1971 irreducible k-points. The sums over the Fermi surface are at 300 K, without spin–orbit coupling. The plasma frequency is Drude's, unscreened. All electrons are taken to have one mean free path λ, which isn't calculated. Correlations that make electrons heavier are left out.", "The remaining notes are on the crystal's structure and ground state.", "A real form can lie above another if it is made at high pressure or temperature. DFT can also misrank two forms, as r²SCAN puts rutile above anatase, and hcp Co above bcc."], "caution": "The crystal's structure or ground state is in some doubt; see the notes after the results.", "values": {"plasma_frequency_eV": 4.81, "rms_fermi_velocity_1e5_m_per_s": 7.01, "resistivity_times_mean_free_path_1e-16_ohm_m2": 15.9, "lowest_plasma_frequency_eV": 4.35, "highest_plasma_frequency_eV": 5.06, "resistivity_times_mean_free_path_along_best_axis_1e-16_ohm_m2": 14.6, "resistivity_times_mean_free_path_along_worst_axis_1e-16_ohm_m2": 19.1}, "structure": {"origin_choice": 2, "cell": {"a": 4.243, "b": 5.447, "c": 5.054}, "sites": [["Cu", "2a", 0.25, 0.25, 0.2171], ["Cu", "4e", 0.25, 0.504, 0.6452], ["Sb", "2b", 0.25, 0.75, 0.1594]], "relaxed_in": "r²SCAN", "starting_structure": "a calculated one from the Materials Project"}, "ground_state": {"method": "r²SCAN", "program": "dft", "energy_above_hull_meV_per_atom": 101, "magnetic_order": "none"}, "notes_on_the_results": {"notes": ["The plasma frequency is 5.06 eV along a, 4.98 along c and 4.35 along b, with a root mean square of 4.81. On their own k-mesh, these sums have 0.26 states per eV and atom at the Fermi level.", "The resistivity times λ is 14.6 × 10⁻¹⁶ Ω m² along a, 14.8 along c and 19.1 along b, with a harmonic mean of 15.9.", "The remaining notes are on the crystal's structure and ground state.", "Another structure of this formula, one built by analogy with a form of Cu₃As, in space group I-43d, lies 11 meV per atom below the crystal."]}, "run_times": {"this_property": ["r²SCAN single point with band energies (8 atoms, 384 k-points, bands at 120 k-points): 19 s on 4 vCPUs (AMD EPYC).", "r²SCAN single point with band energies, 7 runs (8 atoms, 384 k-points): from 9 s (bands at 294 k-points) to 16 s (bands at 985 k-points) on 16 vCPUs (AMD EPYC), summing to 91 s.", "BoltzTraP2, band interpolation and Boltzmann transport, 4 runs (8 atoms, 6 bands): from 10 s (120 irreducible k-points) to 30 s (1,971 irreducible k-points) on 4 vCPUs (AMD EPYC), summing to 64 s.", "Together these used 30 vCPU-minutes."]}}